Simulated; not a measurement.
{"material": "amorphous Sb₂₀Se₆₇Te₁₃", "family": "infrared chalcogenide glasses", "design": {"base": "Se", "second": "Te", "second_percent": 13, "third": "Sb", "third_percent": 20, "fourth": null, "fourth_percent": 0}, "nominal_atomic_percent": {"Sb": 20.0, "Se": 67.0, "Te": 13.0}, "method": "One cell of this glass. A learned potential (a NEP) made a melt of about 100 atoms at 1400 K. The DFT code then cooled it on r²SCAN+rVV10's own forces, from 1200 to 300 K at 14 K/ps under 0.3 GPa, at Γ, with large-core PAW datasets, a cutoff of 300 eV, a smearing of 0.15 eV, steps of 10 fs and a loose convergence of the electrons. It then relaxed the atoms and the volume at 0 K, with its usual datasets. One cell's values scatter about the glass's. The load was chosen to bring six trial glasses near their measured densities when a learned potential cooled them. So fast a quench leaves more disorder than a real glass has, and the composition may really crystallise or unmix. The DFT code calculated the cells in r²SCAN+rVV10 at Γ, without spin. A cell counts as relaxed if no force is over 0.15 eV/Å. A learned potential proposes how the ions follow a strain or a field, and directions in which it slides are pinned. That can leave one cell's modulus a fifth too high. The moduli are Voigt's averages, an upper bound. Neighbours are counted within 0.4 Å of the sum of their covalent radii but not across four-membered rings, and their means are over the atoms. The mean bond length averages each kind of bond's median. The formation energy is from the elements' crystals, in the same build and at the same cutoff but on their own k-meshes, with no correction. The electrons' responses are plain r²SCAN's. ε∞ and the Born charges are by perturbation theory, on a shifted 2×2×2 mesh. The spectrum is the DFT code's, of independent electrons on a 2×2×2 mesh, with the empty bands raised by HSE06's shift. Tauc's line is fitted where α is 100,000 to 400,000 per cm. The index is at 1550 nm, from that spectrum alone. The index leaves out the defects' absorption, below the Tauc gap or under 0.25 eV in r²SCAN. From that cut up to the foot of the range of Tauc's fit, or to 0.2 eV above the cut if that is higher, ε₂ is capped by a curve of Tauc's form, (1 − cut/E)², which is scaled to meet the spectrum there, so that ε₂ falls to zero with no step. That shape is a choice. The cut, and the share of ε₂ that the cap keeps, are the whole glass's. A nearly gapless cell's index can be a fifth from the others'. In plain r²SCAN this cell's gap is 0.64 eV at Γ, but 0.54 eV on the spectrum's mesh, so a gap at Γ overstates its band gap.", "check_against_measurements": "None of these values has been checked against measurements.", "atoms_in_the_cell": {"Sb": 20, "Se": 67, "Te": 13}, "density_g_per_cm3": 5.021, "youngs_modulus_gpa": null, "mean_coordination": 2.3, "mean_bond_length_angstrom": 2.568, "formation_energy_ev_per_atom": -0.046, "static_dielectric_constant": 21.054, "refractive_index": 3.271, "tauc_gap_ev": 1.181, "bulk_modulus_gpa": null, "shear_modulus_gpa": null, "electronic_dielectric_constant": 10.757, "hse06_gap_between_levels_at_gamma_ev": 0.986, "failures": [], "structure_relaxed_by_dft": {"cubic_cell_side_angstrom": 14.587, "positions_angstrom": {"Sb": [[3.587, 5.519, 2.583], [11.921, 7.198, 0.731], [8.06, 6.236, 2.787], [7.288, 11.618, 2.448], [6.895, 0.866, 0.098], [10.395, 13.281, 9.35], [10.675, 2.195, 13.577], [13.53, 11.453, 1.997], [0.999, 9.234, 7.767], [7.852, 11.213, 13.632], [3.398, 0.525, 5.851], [2.356, 9.525, 2.359], [3.879, 11.232, 5.672], [0.289, 12.951, 6.296], [11.13, 2.856, 2.852], [9.85, 8.397, 6.503], [1.232, 2.227, 2.201], [12.884, 9.581, 12.119], [11.413, 5.772, 10.908], [1.167, 7.104, 13.563]], "Se": [[1.537, 7.103, 2.686], [2.45, 13.217, 1.751], [8.863, 0.367, 13.073], [13.598, 3.783, 7.261], [9.624, 5.084, 4.593], [4.164, 8.894, 0.284], [7.129, 10.771, 6.674], [0.999, 0.397, 4.879], [14.353, 1.355, 0.21], [3.289, 0.797, 1.325], [9.196, 6.155, 7.798], [8.137, 0.406, 2.384], [11.367, 3.178, 6.725], [11.407, 11.496, 13.319], [1.729, 4.203, 8.989], [3.042, 8.763, 12.769], [7.46, 7.699, 12.91], [10.9, 7.106, 4.481], [5.112, 6.773, 0.822], [12.512, 11.77, 9.446], [8.499, 2.565, 8.884], [9.406, 13.057, 1.815], [11.24, 10.711, 0.935], [2.403, 13.138, 7.801], [1.44, 11.097, 4.743], [9.832, 3.877, 11.659], [7.992, 9.52, 1.091], [6.286, 9.67, 12.201], [5.322, 8.754, 9.242], [8.95, 11.34, 10.282], [4.577, 9.561, 3.68], [13.412, 7.751, 7.557], [6.745, 3.975, 2.117], [3.42, 5.427, 10.06], [14.181, 8.965, 14.571], [1.249, 9.361, 10.352], [3.82, 2.583, 4.113], [2.438, 4.061, 0.782], [7.682, 8.987, 5.173], [8.838, 7.256, 9.872], [4.761, 13.387, 4.483], [8.287, 12.622, 5.81], [11.073, 7.721, 12.837], [12.052, 0.394, 12.086], [0.44, 12.392, 13.209], [12.479, 12.717, 4.046], [13.169, 4.389, 2.888], [0.184, 7.184, 11.103], [7.838, 0.981, 7.297], [4.664, 8.123, 7.071], [2.468, 7.184, 7.052], [4.143, 10.759, 9.641], [11.376, 9.69, 9.763], [13.59, 4.811, 11.969], [13.463, 9.249, 3.386], [10.423, 12.506, 6.788], [2.894, 4.74, 12.26], [7.865, 3.413, 0.103], [11.552, 1.532, 5.08], [5.946, 12.49, 0.346], [2.522, 12.07, 14.313], [9.411, 6.018, 0.67], [6.998, 6.133, 11.245], [3.765, 4.017, 5.973], [5.578, 2.275, 11.569], [7.254, 13.043, 10.773], [13.17, 0.136, 8.498]], "Te": [[14.203, 5.884, 5.982], [13.189, 4.702, 0.154], [6.316, 4.679, 6.088], [6.177, 3.529, 9.376], [12.238, 10.462, 5.375], [1.282, 13.015, 10.859], [5.55, 12.805, 8.923], [5.315, 4.244, 13.14], [1.477, 1.132, 11.31], [12.349, 0.418, 1.482], [2.495, 1.796, 8.738], [7.473, 2.409, 5.147], [13.217, 1.78, 10.321]]}}, "notes_on_the_results": {"why_null": "Values of youngs_modulus_gpa, bulk_modulus_gpa and shear_modulus_gpa that aren't known to be sound are left out."}, "run_times": ["melt and quench on a learned NEP in LAMMPS, and an anneal on PET-MAD-S 1.6, of which only 4 hot melts are used here, 6 runs (100 atoms): 1,328 to 1,638 s each on 4 vCPUs (AMD EPYC).", "r²SCAN+rVV10 dynamics in the DFT code, for one of a quench's four stages, 16 runs (100 atoms): 180 to 339 s each on one H100.", "r²SCAN+rVV10 relaxation, 4 runs (100 atoms): 163 to 413 s each on 8 vCPUs (AMD EPYC, Intel Xeon).", "r²SCAN optical spectrum and HSE06 levels in the DFT code, 4 runs (100 atoms): 168 to 521 s each on 16 vCPUs (AMD EPYC, Intel Xeon).", "r²SCAN+rVV10 elastic constants in the DFT code, with the ions' moves proposed by the learned potential PET-MAD-S 1.6, 4 runs (100 atoms): 179 to 262 s each on 16 vCPUs (AMD EPYC).", "r²SCAN response to a field in the DFT code, 4 runs (100 atoms): 22 to 30 s each on one H100.", "r²SCAN+rVV10 force constants in the DFT code, along moves proposed by the learned potential PET-MAD-S 1.6, 4 runs (100 atoms): 153 to 281 s each on 16 vCPUs (AMD EPYC, Intel Xeon)."]}